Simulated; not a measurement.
{"formula": "KTlGe2Cl6", "space_group": "C2/c", "property": "electric field gradients and quadrupole couplings", "method": {"name": "r²SCAN+rVV10", "program": "dft", "known_error": "In our tests on 74 crystals, 83 quadrupole couplings of various elements lay typically 10% from the measured ones, and within 25% four times in five, though small ones can be far off."}, "notes": ["The gradients are for atoms at rest. Vzz is the tensor's principal value of largest size. A coupling is the size of eQVzz/h, for the isotope's tabulated quadrupole moment Q (Stone, IAEA, INDC(NDS)-0833, 2021). A site's number counts its element's sites in the structure's order.", "Spin–orbit coupling is left out, which can move the gradients at and beside Tl. In our tests it moved some heavy elements' by next to nothing, and Bi's in Bi₂Se₃ by over half.", "We haven't compared a gradient at Tl with measurement, so the known error doesn't cover it.", "The remaining notes are on the crystal's structure and ground state.", "Without spin–orbit coupling, the gap in r²SCAN+rVV10 of a halide of Tl or Pb is typically about 10% too narrow.", "With spin–orbit coupling a gap in r²SCAN+rVV10 is usually too narrow, so it needn't be nearer the real one than the gap without."], "caution": "Some of these results are doubtful; see the notes after them.", "structure": {"cell": {"a": 11.894, "b": 11.909, "c": 9.081, "beta": 116.12}, "sites": [["K", "4e", 0, 0.1231, 0.25], ["Tl", "4e", 0, 0.7076, 0.25], ["Ge", "8f", 0.1676, 0.4078, 0.2095], ["Cl", "8f", 0.1119, 0.0868, 0.6516], ["Cl", "8f", 0.1744, 0.2227, 0.1218], ["Cl", "8f", 0.1418, 0.362, 0.44]], "relaxed_in": "r²SCAN+rVV10", "starting_structure": "a calculated one from the Alexandria database"}, "values": {"sites": {"K": {"Vzz_1e21_V_per_m2": -1.59, "asymmetry": 0.95, "isotope": "39K", "quadrupole_coupling_size_MHz": 2.32, "highest_NQR_line_MHz": 1.33}, "Tl": {"Vzz_1e21_V_per_m2": 3.84, "asymmetry": 0.1}, "Ge": {"Vzz_1e21_V_per_m2": -10.2, "asymmetry": 0.34, "isotope": "73Ge", "quadrupole_coupling_size_MHz": 48.4, "highest_NQR_line_MHz": 7.99}, "Cl1": {"Vzz_1e21_V_per_m2": 12.3, "asymmetry": 0.21, "Vzz_axis": "towards a neighbouring Ge", "isotope": "35Cl", "quadrupole_coupling_size_MHz": 24.3, "highest_NQR_line_MHz": 12.2}, "Cl2": {"Vzz_1e21_V_per_m2": 13.3, "asymmetry": 0.19, "Vzz_axis": "towards a neighbouring Ge", "isotope": "35Cl", "quadrupole_coupling_size_MHz": 26.2, "highest_NQR_line_MHz": 13.2}, "Cl3": {"Vzz_1e21_V_per_m2": 14.4, "asymmetry": 0.17, "Vzz_axis": "towards a neighbouring Ge", "isotope": "35Cl", "quadrupole_coupling_size_MHz": 28.5, "highest_NQR_line_MHz": 14.3}}}, "ground_state": {"method": "r²SCAN+rVV10", "program": "dft", "energy_above_hull_meV_per_atom": 34, "magnetic_order": "none"}, "notes_on_the_results": {"notes": ["By Löwdin's projections, Cl1's p orbital along the axis of Vzz holds 1.63 electrons, and the two across it 1.90 each on average; Cl2's p orbital along the axis of Vzz holds 1.63 electrons, and the two across it 1.89 each on average; Cl3's p orbital along the axis of Vzz holds 1.61 electrons, and the two across it 1.91 each on average. These counts move charge from anions to cations, so they compare only between sites with like neighbours, and to about 0.03 electron. In our tests such counts followed large changes of a gradient, but not always those of about 10%.", "Where the asymmetry is near 1, Vzz's sign and axis say little.", "The remaining notes are on the crystal's structure and ground state.", "The crystal's relaxation moved far from the starting structure."]}, "run_times": {"this_property": ["r²SCAN+rVV10 single point with electric field gradients (20 atoms, 80 k-points): 11 s on 16 vCPUs (AMD EPYC).", "r²SCAN+rVV10 single point (20 atoms, 80 k-points): 26 s on 16 vCPUs (Intel Xeon).", "Together these used 9.9 vCPU-minutes."]}}